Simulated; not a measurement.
{"formula": "Bi5O7(NO3)", "space_group": "P2_1/c", "property": "point defect", "of": {"defect": "F on O's site", "site": ["O", "4e", 0.4805, 0.7427, 0.7164]}, "method": {"name": "r²SCAN supercell at one k-point, searched from several starting structures in PBEsol, corrected for its size, and set against HSE06's band edges", "program": "VASP 6.6.1, with our DFT code for the band edges and the permittivity, and pydefect 0.10.1 for the correction"}, "notes": ["The band edges are HSE06's, by our DFT code, 3.9 eV apart. Aligned by the mean electrostatic potential, HSE06's valence-band top lies 0.49 eV below r²SCAN's, and its conduction-band bottom 0.41 eV above r²SCAN's, whose gap is 3.01 eV with the supercell's settings. These values leave out spin–orbit coupling, which narrows the ground state's gap by 0.06 eV. Unless it is said below, a deep level stays put while those edges move, so its depth changes by that edge's shift.", "Only the nearest neighbours are listed, so longer bonds may be left out."], "caution": "Some of these results are doubtful; see the notes after them.", "structure": {"cell": {"a": 8.644, "b": 23.362, "c": 5.559, "beta": 108.34}, "sites": [["Bi", "4e", 0.0013, 0.2014, 0.1984], ["Bi", "4e", 0.3018, 0.5613, 0.4132], ["Bi", "4e", 0.3476, 0.6879, 0.905], ["Bi", "4e", 0.3478, 0.189, 0.8778], ["Bi", "4e", 0.3622, 0.0615, 0.4013], ["N", "4e", 0.0035, 0.0741, 0.6867], ["O", "4e", 0.0692, 0.6105, 0.9789], ["O", "4e", 0.0685, 0.5302, 0.7821], ["O", "4e", 0.145, 0.7453, 0.6602], ["O", "4e", 0.1496, 0.083, 0.8171], ["O", "4e", 0.1596, 0.234, 0.6006], ["O", "4e", 0.2525, 0.641, 0.529], ["O", "4e", 0.3986, 0.1455, 0.5705], ["O", "4e", 0.4579, 0.5291, 0.7729], ["O", "4e", 0.4805, 0.7427, 0.7164], ["O", "4e", 0.4877, 0.5968, 0.2937]], "relaxed_in": "r²SCAN", "starting_structure": "a measured one from the Crystallography Open Database"}, "values": {"stable_charges": null, "transition_levels": null, "formation_energy_with_fermi_level_at_valence_band_top_eV": null, "formation_energy_with_fermi_level_in_mid_gap_eV": null}, "ground_state": {"method": "r²SCAN", "program": "our DFT code", "energy_above_hull_meV_per_atom": 0, "magnetic_order": "none"}, "notes_on_the_results": {"notes": ["Charges from +1 to −1 were calculated, in a supercell of 128 atoms whose images lie 8.7 Å apart. There, at one mean-value k-point, away from Γ, VASP relaxed twelve defect structures with PBEsol, and then, with r²SCAN, the best at each charge that the defect held. A relaxation stops, often at its first step in the second functional, once it is predicted to gain under 4 meV more in the first or 8 meV in the second, and that gain is counted. One that runs out of steps may have up to 50 meV left. The size correction (after Kumagai and Oba) uses a static permittivity of 18 to 24 by axis. Of three sites it is on the one that is lowest at a charge of +1, by 0.25 and 2.32 eV in PBEsol. Its other charges were started only there, and on another site its levels may differ. Of the ten sites that O has, only three were calculated.", "The defect's levels aren't settled, since at a charge of −1 a run didn't finish or didn't settle.", "The study goes on without counting those runs of the defect, so none of the numbers below is settled. That leaves no calculated state at a charge of −1, though one there may be stable. It may lie far lower, so any formation energy below may be far too high, and any charge beyond those that were calculated is a guess. As the Fermi level rises through the gap, the defect's charge goes from +1 to 0. (+1/0) lies 2.53 eV above the valence-band top and 1.39 eV below the conduction-band bottom: its electron traps itself on and around one N (one with 3 O neighbours). That comes from the closed shell's own orbital, counted from the band edge, which avoids the self-interaction that spreads such a carrier. This level moves with that edge, so HSE06's shift is no part of its depth. In our tests an electron that spreads this far over its neighbours came out up to 1 eV deeper than in HSE06, where that charge often wasn't stable.", "At a charge of +1, it has 3 Bi at 2.25 to 2.52 Å and 1 O at 2.56 Å, where O had 3 Bi at 2.13 to 2.38 Å and 1 O at 2.62 Å. At a charge of 0 the defect has the trapped electron. 35% of its orbital is on one N, with 55% in all on three O nearby. The N's 3 bonds to O, of 1.24 to 1.28 Å, lengthen by between 0.04 and 0.08 Å. The N moves 0.22 Å out of the plane of those three.", "Formation energy, not settled: 1.05 eV with the Fermi level in mid-gap (−0.91 eV at the valence-band top and 1.62 eV at the conduction-band bottom), with chemical potentials, counted from the elements at 0 K, of −2.79 eV for F and −0.34 eV for O, in equilibrium with N₂ gas at 1000 K and 1 bar, solid Bi₂O₃ from the Materials Project and solid BiOF from the Materials Project. By these energies the crystal can't form from N₂ and O₂ at 1000 K and 1 bar (−1.03 eV for N and −1.10 eV for O), so the growth that needs the least of those gases is taken, whether or not it is the best. Where the energy is below zero, the defect would form until it had moved the Fermi level.", "At a charge of 0 the defect can capture a hole from the valence-band top, which frees 2.53 eV. Its luminescence isn't settled, since its levels aren't, so these numbers are only for information. The atoms then move, by 4.2 amu^½ Å in mass-weighted distance, and give 1.28 eV to phonons, so the emission peaks at 1.24 eV. Of that relaxation, 0.13 eV is the correction for the cell's size, mostly for the ions' polarisation beyond it. The motion and its forces are only those within the cell. By the forces that set off that motion, the phonons' mean energy is 84 meV, and so the Huang–Rhys factor is 15. That makes the band 0.78 eV wide at half its height in the cold, and 0.81 eV at 300 K. The two states' parabolas cross 0.30 eV up, which is the classical barrier to capture without light. Any error in HSE06's gap passes into these energies.", "At a charge of −1 at least one starting structure didn't settle, or rearranged the whole cell, and is left out. At a charge of −1 the extra electrons spread widely from each of the search's usual starting structures that settled in PBEsol, whose conduction band lies too low. A DX centre isn't ruled out.", "The remaining notes are on the crystal's structure and ground state.", "Without spin–orbit coupling, a wide gap in r²SCAN of an oxide of Bi is typically within about 10% of the measured edge of absorption."], "on_the_method": {"known_error": "Twenty donors' levels were 0.15 eV from measured ones on average, but the seven deeper than 0.1 eV were 0.4 off and the worst 1.4; formation energies were 0.5 eV off for Schottky and Frenkel pairs, nearly all in halides, and a like calculation of neutral oxygen vacancies was 0.8 eV off."}}, "run_times": {"this_property": ["Our DFT code, r²SCAN single point, 2 runs (64 atoms): 11 s (12 k-points) and 36 s (40 k-points) on 16 vCPUs (AMD EPYC).", "Our DFT code, HSE06 single point with band energies (64 atoms, 6 k-points, bands at 1 k-point): 5.1 min on 32 vCPUs (AMD EPYC).", "Our DFT code, r²SCAN single point with band energies (64 atoms, 20 k-points, bands at 4 k-points): 26 s on 16 vCPUs (AMD EPYC).", "Our DFT code, r²SCAN DFPT Γ-point phonons, permittivity and Born charges with their ground state (64 atoms, 12 k-points, further k-points of its own for the field's response): 8.8 min on 16 vCPUs (AMD EPYC).", "Our DFT code, r²SCAN DFPT Γ-point phonons with their ground state (64 atoms, 40 k-points): 58 min on 16 vCPUs (AMD EPYC).", "pydefect, finite-size charge corrections, 21 runs: 2 to 13 s each on 4 vCPUs, summing to 81 s.", "Its runs, timed or not, include those on the perfect crystal, and any on an element, but not those behind its hull of competing phases."]}}